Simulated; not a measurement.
{"formula": "WCr2Si6", "space_group": "C222", "property": "elastic stiffness", "method": {"name": "r²SCAN, from the stresses under strains of about 1% with the atoms relaxed, at 0 K", "program": "dft", "known_error": "In our tests of r²SCAN on semiconductors and insulators without moments, the bulk modulus was typically 6% from the measured one (167 crystals), and the shear modulus 4%, mostly too high (57). The strained cells have tetrahedra with Blöchl's correction."}, "notes": ["The constants are the independent ones, in Voigt's notation, with x along a and y in the plane of a and b.", "The first three moduli are a polycrystal's, as Hill's means of Reuss's and Voigt's bounds, and they give the sound speeds and the Debye temperature. The hydrostatic bulk modulus is a single crystal's, in the limit of zero pressure. The minimum conductivity is Cahill's estimate of what vibrations alone would carry in the same solid fully disordered, at high temperature, and isn't the crystal's.", "An elastically stable crystal can still have unstable vibrations.", "The values leave out spin–orbit coupling.", "The remaining notes are on the crystal's structure and ground state.", "r²SCAN puts the magnetic metals Cr, Fe and Co too low in energy beside many of their compounds, so one that has been made can seem unstable, most of all where that element is among its competing phases.", "In an intermetallic compound, boride, carbide or silicide of a transition metal, the gap in r²SCAN can be too wide as well as too narrow."], "values": {"bulk_modulus_GPa": 220, "shear_modulus_GPa": 169, "young_modulus_GPa": 404, "poisson_ratio": 0.19, "elastically_stable": true, "elastic_constants_GPa": {"C11": 439, "C12": 78.1, "C13": 120, "C22": 453, "C23": 122, "C33": 453, "C44": 157, "C55": 166, "C66": 183}, "density_g_per_cm3": 6.87, "hydrostatic_bulk_modulus_GPa": 220, "bulk_modulus_bounds_GPa": [220, 221], "shear_modulus_bounds_GPa": [169, 170], "universal_anisotropy_index": 0.03, "bulk_over_shear_modulus": 1.3, "young_moduli_along_x_y_z_GPa": [403, 416, 398], "linear_compressibilities_along_x_y_z_per_TPa": [1.63, 1.56, 1.36], "longitudinal_sound_speed_km_per_s": 8.05, "transverse_sound_speed_km_per_s": 4.96, "mean_sound_speed_km_per_s": 5.47, "debye_temperature_K": 707, "minimum_lattice_thermal_conductivity_W_per_m_K": 1.9}, "structure": {"cell": {"a": 4.473, "b": 7.699, "c": 6.407}, "sites": [["W", "2a", 0, 0, 0], ["Cr", "4k", 0.25, 0.25, 0.6647], ["Si", "4g", 0, 0.3333, 0], ["Si", "8l", 0.2432, 0.4154, 0.3398]], "relaxed_in": "r²SCAN", "starting_structure": "a calculated one from the Alexandria database"}, "ground_state": {"method": "r²SCAN", "program": "dft", "energy_above_hull_meV_per_atom": 57, "magnetic_order": "none"}, "run_times": {"this_property": ["r²SCAN relaxation in a fixed cell for the elastic constants, 6 runs (9 atoms, 2,475 k-points): from 32 s (5 steps) to 71 s (4 steps) on 16 vCPUs, summing to 5.7 min."]}}